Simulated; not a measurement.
{"formula": "Pd4Cu", "space_group": "I4/mmm", "property": "electric field gradients and quadrupole couplings", "method": {"name": "r²SCAN", "program": "our DFT code", "known_error": "In our tests on 74 crystals, none a known magnet or with a U, 83 quadrupole couplings lay typically 10% from the measured ones, but small ones can be far off, and in four salts with nearly degenerate d orbitals Fe's Mössbauer splittings were mostly 1.6 to 3 times too large."}, "notes": ["The gradients are for atoms at rest. Vzz is the tensor's principal value of largest size. A coupling is the size of eQVzz/h, for the isotope's tabulated quadrupole moment Q (Stone, IAEA, INDC(NDS)-0833, 2021). A site's number counts its element's sites in the structure's order.", "The gradients are those of the magnetic state, whose order, uneven filling of the orbitals or slight distortion can give a site a gradient or an asymmetry that the structure's symmetry forbids. Where it makes a site's atoms differ, the largest is given. An NQR line leaves out the hyperfine field of that order, which would split it."], "caution": "Some of these results are doubtful; see the notes after them.", "structure": {"cell": {"a": 2.758, "c": 18.775}, "sites": [["Pd", "4e", 0, 0, 0.1978], ["Pd", "4e", 0, 0, 0.4077], ["Cu", "2a", 0, 0, 0]], "relaxed_in": "r²SCAN", "starting_structure": "a calculated one from the Alexandria database"}, "values": {"sites": {"Pd1": {"Vzz_1e21_V_per_m2": null}, "Pd2": {"Vzz_1e21_V_per_m2": -0.47, "asymmetry": 0.0, "isotope": "105Pd", "quadrupole_coupling_size_MHz": 7.52, "highest_NQR_line_MHz": 2.26}, "Cu": {"Vzz_1e21_V_per_m2": -0.4, "asymmetry": 0.0, "Vzz_axis": "along c", "isotope": "63Cu", "quadrupole_coupling_size_MHz": 2.13, "highest_NQR_line_MHz": 1.07}}}, "ground_state": {"method": "r²SCAN", "program": "our DFT code", "energy_above_hull_meV_per_atom": 4, "magnetic_order": "ferromagnetic", "kind_of_order_is_decided_in_this_method": false}, "notes_on_the_results": {"notes": ["In 10²¹ V/m², Vzz comes out as +0.09 (asymmetry 0.00) at Pd1. That isn't given as a value, since it changes much with the k-points.", "By Löwdin's projections, Cu's d orbitals hold 9.76 electrons, and dxy + dx²−y² − (dxz + dyz)/2 − dz² is +0.01, with z along the axis of Vzz. These counts move charge from anions to cations, so they compare only between sites with like neighbours, and to about 0.03 electron. A positive imbalance makes Vzz more positive, but uneven p orbitals, which aren't counted, often outweigh it.", "The gradient at Pd2 is what is left of large parts that cancel. In our repeats of gradients over 0.3 × 10²¹ V/m² that passed our other checks, our DFT code's and VASP's sizes differed by over a quarter at 3 of 36 sites of Pd and 12 of 55 of Pt.", "At Pd2, a coarser mesh of k-points may change the gradient by up to a quarter, or by 0.04 × 10²¹ V/m² where it is small.", "The remaining notes are on the crystal's structure and ground state.", "The magnetic order is undecided, since the lowest states are too close to rank with confidence. DFT often gives a metal weak moments that the real one lacks, so this one's may not be real."]}, "run_times": {"this_property": ["Our DFT code, r²SCAN single point with electric field gradients (5 atoms, 5,400 k-points, spin-polarised): 34 s on 16 vCPUs (AMD EPYC).", "Our DFT code, r²SCAN single point with electric field gradients (5 atoms, 2,592 k-points, spin-polarised): 74 s on 4 vCPUs (AMD EPYC).", "Our DFT code, r²SCAN single point (5 atoms, 1,600 k-points, spin-polarised): 45 s on 4 vCPUs (AMD EPYC).", "Together these used 17 vCPU-minutes."]}}